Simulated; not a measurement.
{"formula": "RaPb2Se3", "space_group": "Immm", "property": "electric field gradients and quadrupole couplings", "method": {"name": "r²SCAN+rVV10", "program": "dft", "known_error": "In our tests on 74 crystals, 83 quadrupole couplings of various elements lay typically 10% from the measured ones, and within 25% four times in five, though small ones can be far off."}, "notes": ["The gradients are for atoms at rest. Vzz is the tensor's principal value of largest size. A site's number counts its element's sites in the structure's order.", "Spin–orbit coupling is left out, which can move the gradients at and beside Pb. In our tests it moved some heavy elements' by next to nothing, and Bi's in Bi₂Se₃ by over half.", "We haven't compared a gradient at Ra and Pb with measurement, so the known error doesn't cover it.", "The remaining notes are on the crystal's structure and ground state.", "Nearly all the compounds of Ra from which the hull is built are copies of like elements' compounds, so a missing competing phase is likelier than usual.", "Without spin–orbit coupling, the gap in r²SCAN+rVV10 of a compound of Pb, Bi or Po can be far wider than the real one, as it is in PbTe and Bi₂Te₃.", "With spin–orbit coupling a gap in r²SCAN+rVV10 is usually too narrow, so it needn't be nearer the real one than the gap without."], "caution": "Some of these results are doubtful; see the notes after them.", "values": {"sites": {"Ra": {"Vzz_1e21_V_per_m2": -16.6, "asymmetry": 0.83}, "Pb": {"Vzz_1e21_V_per_m2": 9.42, "asymmetry": 0.06, "Vzz_axis": "along b (towards a neighbouring Se)"}, "Se1": {"Vzz_1e21_V_per_m2": -17.2, "asymmetry": 0.03}, "Se2": {"Vzz_1e21_V_per_m2": 8.53, "asymmetry": 0.12}}}, "structure": {"cell": {"a": 4.473, "b": 6.403, "c": 13.559}, "sites": [["Ra", "2a", 0, 0, 0], ["Pb", "4i", 0, 0, 0.3337], ["Se", "2d", 0.5, 0, 0.5], ["Se", "4j", 0.5, 0, 0.1811]], "relaxed_in": "r²SCAN+rVV10", "starting_structure": "a guess, made by putting other elements into another crystal's structure, with its cell estimated from like compounds, by learned potentials and a fit to DFT's volumes"}, "ground_state": {"method": "r²SCAN+rVV10", "program": "dft", "energy_above_hull_meV_per_atom": 33, "magnetic_order": "none"}, "notes_on_the_results": {"notes": ["By Löwdin's projections, Pb's p orbital along the axis of Vzz holds 0.49 electrons, and the two across it 0.53 each on average. These counts move charge from anions to cations, so they compare only between sites with like neighbours, and to about 0.03 electron. In our tests an imbalance of under 0.2 electron followed the gradient poorly.", "Where the asymmetry is near 1, Vzz's sign and axis say little."]}, "run_times": {"this_property": ["r²SCAN+rVV10 single point with electric field gradients (6 atoms, 192 k-points): 45 s on 4 vCPUs (Intel Xeon).", "r²SCAN+rVV10 single point (6 atoms, 192 k-points): 57 s on 4 vCPUs (Intel Xeon).", "Together these used 6.8 vCPU-minutes."]}}